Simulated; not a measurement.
{"formula": "MnZrF6", "space_group": "Fm-3m", "property": "altermagnetism and spin splitting", "method": {"name": "r²SCAN+U (U = 1.7 eV on Mn)", "program": "dft", "known_error": "Its classing of a given order agreed with a second analysis for all 137 antiferromagnets in our tests, so it is as sure as the calculated order and structure."}, "notes": ["In the calculated order, spins are opposed in half of the Mn–Mn pairs at 5.83 Å and in all at 8.25 Å. The real crystal's pattern can be another.", "The remaining notes are on the crystal's structure and ground state.", "In our tests on five chlorides and bromides, the gap in r²SCAN with a U was up to 1.5 eV too narrow. We have tested no fluoride, whose gap may be several eV too narrow.", "r²SCAN+U can choose the wrong magnetic order, or give one to a crystal that really has none."], "structure": {"cell": {"a": 8.249}, "sites": [["Mn", "4a", 0, 0, 0], ["Zr", "4b", 0.5, 0.5, 0.5], ["F", "24e", 0.2559, 0, 0]], "relaxed_in": "r²SCAN+U (U = 1.7 eV on Mn)", "starting_structure": "a calculated one from the Materials Project"}, "values": {"is_altermagnet": false, "largest_spin_moment_within_a_sphere_μB": 4.28}, "ground_state": {"method": "r²SCAN+U", "program": "dft", "energy_above_hull_meV_per_atom": 17, "magnetic_order": "antiferromagnetic"}, "notes_on_the_results": {"notes": ["It isn't an altermagnet, since a translation takes one spin's atoms to the other's, which makes the two spins' bands the same at every k-point. None of the orders that were searched is one.", "The remaining notes are on the crystal's structure and ground state.", "The crystal lies 17 meV per atom above another structure of this formula, one from our own calculations in space group C2/m."]}}